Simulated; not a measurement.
{"formula": "Ca3As2F", "space_group": "C2/c", "property": "orbital make-up of the electronic states", "method": {"name": "r²SCAN, with Löwdin's projections of the states", "program": "our DFT code", "known_error": "In our tests on 61 crystals, our DFT code and VASP agreed within 0.05 eV on a centre and 1 point on a share nine times in ten, but another choice of orbitals often changes a share by 10 to 60% of itself, and typically moves a centre by 0.1 eV, or by 0.3 for an early metal's d and 0.7 for a metal's p."}, "notes": ["Our DFT code projects the states on free atoms' orbitals, made orthogonal by Löwdin's method, and our own script averages over energy, so counts and shares are approximate.", "A shell's centre is the mean energy of the middle 80% of its filled states, over all its element's atoms, and its marks are the means around their 10% and 90% points. Its count includes its share of the bonds, so a formally empty shell has one too.", "What a shell has below the lowest energy that is counted, as in the 2s bands of N, O and F, is left out, so its count can be short.", "Energies are from the valence-band top, and states are counted down to −12 eV, or −17 for As 4s. A shell may have gaps between its marks, so its centre is a mean and needn't be a level. Weight in a distant band can pull a mark far out, and the centre too.", "The shares of the highest filled and the lowest empty state are means over any states that are degenerate with them. Those within 0.3 eV can differ, since a flatter band nearby can outweigh that state.", "The rest of the states lies in shells that aren't named, such as most elements' outer s, or in no orbital, as between the atoms. Most metals' empty p shells aren't projected on, so their neighbours' counts and shares take in part of that weight.", "The empty d shell of Ca is projected on for the shares, and not for the counts.", "The d shell of Ca is wide enough to take in part of the neighbours' states, so its weight in the filled states can be too high."], "structure": {"cell": {"a": 6.068, "b": 13.716, "c": 13.84, "beta": 99.65}, "sites": [["Ca", "4e", 0, 0.002, 0.25], ["Ca", "4e", 0, 0.3897, 0.25], ["Ca", "8f", 0.188, 0.3145, 0.8742], ["Ca", "8f", 0.241, 0.086, 0.5194], ["As", "8f", 0.1618, 0.1991, 0.3231], ["As", "8f", 0.2393, 0.1053, 0.9251], ["F", "8f", 0.2139, 0.4968, 0.8359]], "relaxed_in": "r²SCAN", "starting_structure": "a calculated one from the Alexandria database"}, "values": {"filled_shells": {"As 4s": {"electrons_per_atom": 1.8, "centre_eV": -9.52, "lower_mark_eV": -11.4, "upper_mark_eV": -8.5}, "As 4p": {"electrons_per_atom": 4.7, "centre_eV": -1.41, "lower_mark_eV": -3.0, "upper_mark_eV": -0.4}, "F 2p": {"electrons_per_atom": 5.8, "centre_eV": -6.64, "lower_mark_eV": -6.8, "upper_mark_eV": -6.3}}, "shares_within_0.3_eV_of_the_valence_band_top_percent": {"As 4p": 75, "Ca 3d": 21, "the rest": 3}, "shares_within_0.3_eV_of_the_conduction_band_bottom_percent": {"As 4p": 50, "Ca 3d": 31, "As 4s": 6, "the rest": 13}, "shares_of_the_highest_filled_state_percent": {"As 4p": 79, "Ca 3d": 19, "the rest": 2}, "shares_of_the_lowest_empty_state_percent": {"As 4p": 47, "Ca 3d": 36, "As 4s": 5, "the rest": 12}}, "ground_state": {"method": "r²SCAN", "program": "our DFT code", "energy_above_hull_meV_per_atom": 66, "magnetic_order": "none"}, "notes_on_the_results": {"notes": ["The remaining notes are on the crystal's structure and ground state.", "At its size, the gap in r²SCAN is typically 20 to 40% too narrow, by our tests, and can be under half the real one."]}, "run_times": {"this_property": ["Our DFT code, r²SCAN single point with density of states, 2 runs (24 atoms, 75 k-points, 400-point k-mesh for the density of states): 75 to 92 s each on 16 vCPUs (AMD EPYC).", "Of these, the runs added for the analysis of the shells (methods run: r²SCAN) used 25 vCPU-minutes.", "Of these, the runs added for the analysis of the band edges (methods run: r²SCAN) used 20 vCPU-minutes.", "A calculation may also rest on runs that weren't added for it."]}}